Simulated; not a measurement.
{"title": "The residual resistivity of Ir (fcc) with O between the sites, 5.8 for each 100 of all its sites", "composition, at.%": {"Ir": 94.5, "O": 5.5}, "the perfect crystal": "Ir (fcc), Fm-3m (225)", "series": ["The residual resistivity of Ir (fcc) with O between the sites", "The residual resistivity of Ir (fcc) with defects, about 6 for each 100 of all the crystal's sites", "The residual resistivity of conductors with O between the sites, about 6 for each 100 of all the crystal's sites"], "method": "The Kubo–Greenwood formula, summed by our own script on the levels and velocities of plane-wave PAW DFT in VASP 6.6.1, in r²SCAN, PBEsol and LDA, all on structures that PBEsol relaxed at 520 eV on 2×2×2 k-points. Each method has one self-consistent run on each cell, on 8 other inequivalent k-points, at 400 eV, with a Gaussian smearing of 0.1 eV and the PBE PAW datasets O and Ir. The runs have no spin, and no moments were tried. A periodic cell conducts perfectly by itself, so each one's conductivity, as a mean over directions, was summed with an added scattering rate η of 0.1 to 0.5 eV (a Lorentzian's half width), and fitted to 1/(ρ + aη) + cη. The result is the cells' mean ρ, and the extrapolation is our own. The atoms are at rest, so it leaves out phonons, as well as grain boundaries, surfaces, spin–orbit coupling and localisation beyond the cell.", "structures found by": "Three supercells of different shapes each had 208 Ir sites. In each, 12 O atoms were put at random, but at least 2.45 Å apart, on images of one place. That place is the lowest that the learned potential PET-MAD found for a lone one, by relaxing it from 3 holes and points between neighbours. Each cell was shaken and relaxed on PET-MAD, and PBEsol then relaxed its atoms and its cell. The disorder is frozen in, and wasn't annealed. We didn't calculate whether the crystal would hold so much, or would hold it in this form, so a real film may instead have other defects, clusters or a second phase.", "our tests": "We compared about 680 of our results with about 3 defects for each 100 sites, in PBEsol, with the dilute limit by another method and program, which they needn't match exactly. In hosts with ample carriers, about 530 defects with no spin gave a median of 0.99 times that limit, with four fifths between 0.78 and 1.22 times, and all between 0.3 and 2.5. Another 70 weak scatterers, whose limit is under 5 µΩ·cm, gave 0.8 to 2.3 times, and 34 that were run with spin 0.2 to 1.9. In semimetals and other hosts with few carriers, 46 gave 0.1 to 3.3 times. That leaves out the cases that we call unresolved and ten whose guests lay in another place, and no larger amount was compared. The functionals share these errors, so their spread is no bound on them.", "lab check": "This method narrowly passed its lab check on crystals. r²SCAN (or PBEsol, for three with moments) was off by a factor of 1.32 on average, where our limit for passing is 1.35, against the measured residual resistivities of 21 crystals with 2 to 26% of vacancies or solutes. It gave 0.6 to 1.3 times the measured value, but 3.5 times for one nitride whose perfect crystal is unstable. It put in the right order all ten pairs that differ only in amount, and whose measured values differ by over 20%. None had interstitials or exchanged atoms, and none was of NiAl, TiN, Ru, Mo, Rh or Ir.", "results": {"r²SCAN": {"the residual resistivity, in µΩ·cm": 28.3, "the same from each cell alone, µΩ·cm": [29.5, 27.9, 27.6], "the same from η of 0.2 to 0.6 eV, µΩ·cm": 29.0, "the same for the perfect crystal, which should give zero, µΩ·cm": 0.1, "states at the Fermi level, per eV and atom": 0.88, "the perfect crystal's states there": 0.81}, "PBEsol": {"the residual resistivity, in µΩ·cm": 28.5, "the same from each cell alone, µΩ·cm": [29.7, 27.7, 27.9], "the same from η of 0.2 to 0.6 eV, µΩ·cm": 29.1, "the same for the perfect crystal, which should give zero, µΩ·cm": 0.1, "states at the Fermi level, per eV and atom": 0.93, "the perfect crystal's states there": 0.84}, "LDA": {"the residual resistivity, in µΩ·cm": 28.3, "the same from each cell alone, µΩ·cm": [29.5, 27.6, 27.7], "the same from η of 0.2 to 0.6 eV, µΩ·cm": 28.9, "the same for the perfect crystal, which should give zero, µΩ·cm": 0.1, "states at the Fermi level, per eV and atom": 0.93, "the perfect crystal's states there": 0.84}}, "the methods' range, as % of their mean": 1, "the resistivity over the number of defects for each 100 of all the sites, µΩ·cm": {"r²SCAN": 4.9, "PBEsol": 4.9, "LDA": 4.9}, "each element's rough share of the states at the Fermi level within the atoms' spheres, in r²SCAN, %": {"Ir": 99, "O": 1}, "the relaxed cells, in PBEsol": {"density, g/cm³": 21.8, "the perfect crystal's density, g/cm³": 22.6, "swelling over the perfect crystal with as many sites, % by volume (unsure by 0.5 points or more)": 4.5, "a guest's mean number of host atoms within 1.25 times its distance from the second nearest": {"Ir": 4.0}, "the largest principal strain of any cell against the perfect crystal, at equal volumes, % (unsure by up to 2 points)": 0.2, "rms move of the atoms from their sites, Å": 0.15, "shortest and typical distance from an atom of the first element to the nearest of the second, Å": {"O–O": [2.65, 4.0], "O–Ir": [1.94, 1.96], "Ir–Ir": [2.45, 2.59]}}, "the first cell": {"vectors, Å": [[3.906, -9.711, 9.715], [3.897, -7.776, -11.662], [13.648, 5.825, 0.008]], "atoms, Å": [["O", 10.81, -4.87, 2.93], ["O", 8.75, 0.95, 0.99], ["O", 10.74, -6.79, -6.83], ["O", 18.44, -6.86, -2.93], ["O", 8.81, -12.61, 1.02], ["O", 10.77, -2.91, 0.98], ["O", 6.74, -10.71, -6.82], ["O", 6.83, -8.72, 0.99], ["O", 4.86, -2.92, -2.93], ["O", 12.64, -4.87, 8.76], ["O", 16.62, -4.81, 4.81], ["O", 6.82, -8.76, -4.86], ["Ir", 17.47, -3.87, -9.76], ["Ir", 17.55, -5.8, -7.77], ["Ir", 17.49, -7.79, -5.78], ["Ir", 15.41, -11.51, -4.04], ["Ir", 17.53, -9.74, -3.85], ["Ir", 19.66, -7.96, -3.99], ["Ir", 15.43, -13.79, -1.76], ["Ir", 17.7, -11.51, -1.81], ["Ir", 19.54, -9.69, -1.93], ["Ir", 11.49, -5.73, -9.5], ["Ir", 13.62, -3.9, -9.7], ["Ir", 15.59, -1.95, -9.68], ["Ir", 5.92, -1.94, 3.81], ["Ir", 11.88, -7.96, -7.95], ["Ir", 13.62, -5.84, -7.79], ["Ir", 15.56, -3.89, -7.78], ["Ir", 9.82, -11.73, -5.78], ["Ir", 11.72, -9.73, -5.83], ["Ir", 13.66, -7.75, -5.85], ["Ir", 15.53, -5.79, -5.88], ["Ir", 17.52, -3.86, -5.88], ["Ir", 9.75, -13.58, -3.87], ["Ir", 11.73, -11.69, -3.89], ["Ir", 13.6, -9.68, -3.9], ["Ir", 15.58, -7.79, -3.84], ["Ir", 17.29, -5.7, -4.03], ["Ir", 9.76, -15.55, -2.0], ["Ir", 11.72, -13.59, -1.99], ["Ir", 13.63, -11.68, -1.95], ["Ir", 15.54, -9.79, -1.95], ["Ir", 17.36, -7.98, -1.76], ["Ir", 15.61, -11.68, -0.01], ["Ir", 17.56, -9.77, 0.09], ["Ir", 19.5, -7.78, 0.0], ["Ir", 5.83, -7.72, -9.76], ["Ir", 7.76, -5.86, -9.76], ["Ir", 9.65, -3.84, -9.69], ["Ir", 5.66, -9.54, -7.96], ["Ir", 7.8, -7.82, -7.73], ["Ir", 9.5, -5.68, -7.88], ["Ir", 11.67, -3.86, -7.71], ["Ir", 13.61, -1.99, -7.74], ["Ir", 15.52, -0.06, -7.76], ["Ir", 5.65, -11.82, -5.65], ["Ir", 8.18, -9.79, -5.85], ["Ir", 9.68, -7.86, -5.61], ["Ir", 11.86, -5.68, -5.66], ["Ir", 13.65, -3.85, -5.81], ["Ir", 15.57, -1.96, -5.82], ["Ir", 7.8, -11.65, -3.91], ["Ir", 9.82, -9.74, -3.82], ["Ir", 11.74, -7.77, -3.9], ["Ir", 13.7, -5.84, -3.85], ["Ir", 15.54, -3.83, -3.9], ["Ir", 7.83, -13.57, -1.91], ["Ir", 9.77, -11.63, -1.94], ["Ir", 11.74, -9.75, -1.94], ["Ir", 13.66, -7.79, -1.95], ["Ir", 15.61, -5.86, -1.92], ["Ir", 17.44, -3.89, -1.93], ["Ir", 7.8, -15.51, -0.02], ["Ir", 9.9, -13.73, -0.17], ["Ir", 11.68, -11.64, 0.01], ["Ir", 13.66, -9.75, 0.0], ["Ir", 15.57, -7.83, 0.04], ["Ir", 17.5, -5.89, 0.02], ["Ir", 13.67, -11.66, 1.94], ["Ir", 15.61, -9.74, 1.95], ["Ir", 17.54, -7.81, 1.9], ["Ir", 3.81, -7.73, -7.83], ["Ir", 5.83, -5.79, -7.82], ["Ir", 7.72, -3.83, -7.75], ["Ir", 5.69, -7.63, -6.01], ["Ir", 7.76, -5.83, -5.82], ["Ir", 9.75, -3.87, -5.82], ["Ir", 11.69, -1.93, -5.81], ["Ir", 13.62, -0.03, -5.81], ["Ir", 5.65, -9.88, -3.75], ["Ir", 7.93, -7.58, -3.69], ["Ir", 9.79, -5.77, -3.87], ["Ir", 11.7, -3.83, -3.85], ["Ir", 13.63, -1.94, -3.88], ["Ir", 15.55, -0.05, -3.87], ["Ir", 5.99, -11.58, -1.85], ["Ir", 7.83, -9.64, -1.98], ["Ir", 9.87, -7.78, -1.95], ["Ir", 11.74, -5.86, -1.99], ["Ir", 13.7, -3.88, -1.99], ["Ir", 15.59, -1.95, -1.95], ["Ir", 7.71, -11.42, -0.09], ["Ir", 9.78, -9.68, 0.01], ["Ir", 11.74, -7.82, -0.04], ["Ir", 13.73, -5.89, -0.05], ["Ir", 15.6, -3.89, 0.02], ["Ir", 7.63, -13.76, 2.09], ["Ir", 9.96, -11.49, 2.14], ["Ir", 11.77, -9.65, 1.94], ["Ir", 13.73, -7.81, 1.96], ["Ir", 15.62, -5.85, 1.95], ["Ir", 17.52, -3.89, 1.96], ["Ir", 13.68, -9.71, 3.87], ["Ir", 15.62, -7.8, 3.87], ["Ir", 17.71, -5.99, 3.72], ["Ir", 3.83, -5.9, -5.83], ["Ir", 5.82, -3.89, -5.81], ["Ir", 7.92, -1.91, -5.82], ["Ir", 3.9, -7.79, -3.89], ["Ir", 5.84, -5.84, -3.87], ["Ir", 7.8, -3.87, -3.92], ["Ir", 9.78, -1.93, -3.86], ["Ir", 11.7, 0.01, -3.89], ["Ir", 13.66, 1.92, -3.88], ["Ir", 5.83, -7.79, -1.94], ["Ir", 7.89, -5.76, -1.94], ["Ir", 9.78, -3.84, -1.96], ["Ir", 11.72, -1.93, -1.92], ["Ir", 13.66, -0.02, -1.94], ["Ir", 5.63, -9.81, -0.12], ["Ir", 8.0, -7.6, -0.14], ["Ir", 9.82, -5.75, 0.01], ["Ir", 11.9, -4.04, -0.17], ["Ir", 13.66, -1.94, 0.01], ["Ir", 15.58, 0.02, -0.03], ["Ir", 5.89, -11.66, 1.9], ["Ir", 7.97, -9.86, 2.13], ["Ir", 9.78, -7.73, 1.94], ["Ir", 11.9, -5.99, 1.75], ["Ir", 13.62, -3.93, 1.88], ["Ir", 15.59, -1.9, 1.89], ["Ir", 7.79, -11.73, 3.93], ["Ir", 9.84, -9.61, 3.92], ["Ir", 11.72, -7.75, 3.88], ["Ir", 13.68, -5.82, 3.86], ["Ir", 15.44, -3.71, 3.71], ["Ir", 13.64, -7.8, 5.76], ["Ir", 15.55, -6.02, 5.91], ["Ir", 4.07, -9.54, 6.0], ["Ir", 15.53, 1.85, -5.82], ["Ir", 3.72, -4.08, -4.03], ["Ir", 6.01, -1.79, -4.07], ["Ir", 7.86, 0.02, -3.87], ["Ir", 3.89, -5.85, -1.93], ["Ir", 5.98, -4.07, -1.82], ["Ir", 7.75, -1.98, -2.03], ["Ir", 9.78, 0.06, -1.98], ["Ir", 11.77, 1.89, -1.94], ["Ir", 13.66, 3.88, -1.94], ["Ir", 3.87, -7.77, 0.0], ["Ir", 5.84, -5.88, 0.04], ["Ir", 7.8, -3.88, -0.03], ["Ir", 9.61, -1.78, -0.18], ["Ir", 11.72, 0.0, 0.01], ["Ir", 13.65, 1.94, 0.02], ["Ir", 5.65, -7.63, 2.13], ["Ir", 7.74, -5.91, 1.95], ["Ir", 9.38, -3.91, 1.97], ["Ir", 11.95, -1.82, 2.15], ["Ir", 13.71, 0.08, 1.96], ["Ir", 5.84, -9.74, 3.9], ["Ir", 7.78, -7.83, 3.9], ["Ir", 9.61, -6.0, 4.04], ["Ir", 11.93, -3.73, 4.06], ["Ir", 13.72, -1.81, 3.97], ["Ir", 15.63, 0.05, 3.9], ["Ir", 5.85, -11.67, 5.83], ["Ir", 7.79, -9.73, 5.82], ["Ir", 9.77, -7.8, 5.9], ["Ir", 11.71, -5.8, 5.81], ["Ir", 13.73, -3.9, 5.88], ["Ir", 15.62, -1.99, 5.84], ["Ir", 11.71, -7.78, 7.78], ["Ir", 13.78, -5.97, 7.61], ["Ir", 15.63, -3.89, 7.8], ["Ir", 1.95, -3.88, -1.95], ["Ir", 3.72, -1.81, -1.78], ["Ir", 5.77, -0.04, -1.99], ["Ir", 3.86, -3.89, -0.01], ["Ir", 5.78, -2.01, -0.02], ["Ir", 7.58, -0.14, -0.18], ["Ir", 9.9, 2.09, -0.13], ["Ir", 11.72, 3.93, -0.01], ["Ir", 3.83, -5.82, 1.88], ["Ir", 5.86, -3.9, 1.89], ["Ir", 7.76, -1.95, 1.84], ["Ir", 9.97, -0.19, 2.05], ["Ir", 11.7, 1.96, 1.93], ["Ir", 3.85, -7.78, 3.94], ["Ir", 5.91, -5.83, 3.96], ["Ir", 7.75, -3.9, 3.95], ["Ir", 9.82, -2.05, 3.89], ["Ir", 11.75, 0.07, 3.95], ["Ir", 5.9, -7.74, 5.85], ["Ir", 7.81, -5.85, 5.89], ["Ir", 9.73, -3.92, 5.79], ["Ir", 11.69, -1.86, 5.85], ["Ir", 5.87, -9.69, 7.81], ["Ir", 7.82, -7.78, 7.78], ["Ir", 9.77, -5.83, 7.79], ["Ir", 1.9, -1.95, 0.04], ["Ir", 3.88, 0.01, 0.05], ["Ir", 5.79, 1.89, 0.01], ["Ir", 1.95, -3.84, 1.94], ["Ir", 3.89, -1.94, 1.95], ["Ir", 5.83, 0.01, 1.96], ["Ir", 4.06, -4.03, 3.73], ["Ir", 3.94, -5.82, 5.81], ["Ir", 3.97, -7.75, 7.84], ["Ir", 7.82, -17.48, -1.94]]}, "run_times": ["relaxations with the learned potential PET-MAD, and not DFT, 5 runs (59 to 220 atoms): 25 to 76 s each on 4 vCPUs (AMD EPYC, Intel Xeon).", "PBEsol relaxation, in VASP, 4 runs (208 to 220 atoms): 2,159 to 9,482 s each on 32 vCPUs (AMD EPYC).", "r²SCAN single point with optical matrix elements, in VASP, 6 runs (208 to 220 atoms): 3,847 to 6,193 s each on 32 vCPUs (AMD EPYC, Intel Xeon).", "PBEsol single point with optical matrix elements, in VASP, 6 runs (208 to 220 atoms): 3,660 to 7,973 s each on 32 vCPUs (AMD EPYC, Intel Xeon).", "LDA single point with optical matrix elements, in VASP, 6 runs (208 to 220 atoms): 3,058 to 8,010 s each on 32 vCPUs (AMD EPYC, Intel Xeon)."]}